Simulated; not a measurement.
{"formula": "Gd3MnGaS7", "space_group": "P6_3", "property": "piezoelectric response", "method": {"name": "r²SCAN, from the Berry phases and stresses of strained cells, the Born charges and the vibrations at Γ, at 0 K, with those charges from Berry phases, and with the electronic permittivity in HSE06, in its magnetic order and averaged over that order's domains", "program": "dft", "known_error": "In our tests of r²SCAN on three crystals like wurtzite, d₃₃ was 2 to 20% from the measured one, and a soft crystal's coefficients, or those whose electrons' and atoms' parts largely cancel, can be much further off; none of those tests was on a magnet."}, "notes": ["The coefficients are the independent ones of one structural domain, in Voigt's notation, with x along a and y in the plane of a and b. e is for a held strain, and d for a free crystal. Both change sign in the inverted crystal.", "The remaining notes are on the crystal's structure and ground state.", "r²SCAN can choose the wrong magnetic order, or give one to a crystal that really has none."], "caution": "Some of these results are doubtful; see the notes after them.", "structure": {"cell": {"a": 9.771, "c": 6.157}, "sites": [["Gd", "6c", 0.1519, 0.3787, 0], ["Mn", "2a", 0, 0, 0.3163], ["Ga", "2b", "1/3", "2/3", 0.4237], ["S", "2b", "1/3", "2/3", 0.7886], ["S", "6c", 0.0917, 0.5718, 0.2677], ["S", "6c", 0.1022, 0.2407, 0.5816]], "relaxed_in": "r²SCAN", "starting_structure": "a calculated one from the Materials Project"}, "values": {"largest_longitudinal_e_C_per_m2": 1.26, "largest_longitudinal_d_pC_per_N": 19.0, "largest_shear_d_pC_per_N": 19.3, "size_of_hydrostatic_d_pC_per_N": 7.7, "largest_longitudinal_g_mV_m_per_N": 107, "largest_thickness_coupling_k2_percent": 10.0, "largest_shear_thickness_coupling_k2_percent": 6.1, "largest_clamped_film_e31f_C_per_m2": 0.58, "largest_harvesting_figure_GPa": 2.1, "e_C_per_m2": {"e14": 0.01, "e15": 0.05, "e31": -0.02, "e33": -1.26}, "d_pC_per_N": {"d14": 0.2, "d15": 1.3, "d31": 5.7, "d33": -19.0}, "elastic_constants_GPa": {"C11": 111, "C12": 34.0, "C13": 44.4, "C33": 92.9, "C44": 41.1}}, "ground_state": {"method": "r²SCAN", "program": "dft", "energy_above_hull_meV_per_atom": 1, "magnetic_order": "antiferromagnetic"}, "notes_on_the_results": {"notes": ["Those differ slightly, which adds to the error of any difference between the runs, and can by itself fail a check.", "Perturbation theory here doesn't take r²SCAN with spin, so the electronic permittivity, on which k² and g rest in part, is HSE06's. The field's k-mesh was a little too coarse. So HSE06's response is corrected by half of the change that PBEsol+U shows from that mesh to a converged one, since HSE06's electronic permittivity changed by about that share in our tests. Uncorrected, the mean electronic permittivity is 6.42. In our tests HSE06's electronic permittivity was 5% below the measured one in MnO, and 7 to 25% below PBEsol+U's in four oxides.", "The longitudinal e is largest in size along c, at −1.26 C/m². Of that, −0.11 comes from the electrons with the atoms held, and −1.15 from the atoms' shifts, to which the vibration at 175 cm⁻¹ (65% S, 19% Gd and 14% Mn, by kinetic energy) gives −0.66.", "A plate's most nearly longitudinal thickness vibration has a coupling k² of up to 10.0%, with the plate's normal along c. Along it, the static permittivity with the cell held is 17.4, and the stiffness against stretching is 93 GPa. A shear thickness vibration's k² is up to 6.1%, with the normal along any direction 33° from c. Its motion is along (x, y, z) = (0.79, 0.00, −0.61) if the normal lies between x and z, with an e of 0.54 C/m² in size and a stiffness at zero field of 29.9 GPa. The static permittivity along that normal is 17.1.", "In a film that its substrate holds in the plane, the transverse coefficient e₃₁,f, which is the charge on its faces for a stretch in the plane, is up to 0.58 C/m² in size, with the film's normal along c. With that normal, e₃₁,f is +0.58 C/m² for any stretch in the plane. Of the +0.58, +0.08 comes from the electrons with the atoms held, and +0.50 from the atoms' shifts. The harvesting figure e₃₁,f²/ε is up to 2.1 GPa, with the normal along any direction 57° from c, where e₃₁,f is 0.56 C/m² in size and the film's relative permittivity is 17.0.", "In size, the largest longitudinal d is 19.0 pC/N, along c. The largest voltage coefficient g of a plate with electrodes on its faces, which is d over the free crystal's permittivity, both along its normal, is 107 mV m/N, along c. The largest shear coefficient of any cut is 19.3 pC/N in size, with the field along any direction 35° from c, and the shear in a plane that contains the field. The hydrostatic coefficient, which is the polarisation that an equal pressure on all sides gives, is 7.7 pC/N in size. For a field along the polar axis, in whichever sense gives the larger result, the least of the three principal strain coefficients is −5.7 pC/N.", "For comparison, the crystal was relaxed again and calculated wholly in PBEsol, with a U of 3.9 eV on Mn. Its volume there is 3.9% smaller. Its gap on the k-mesh is then 1.39 eV. That gives a largest longitudinal e of 1.43 C/m² and d of 29.2 pC/N. That relaxation, and any run in PBEsol with phonons or Berry phases, count in this record's times, but not in its values.", "The remaining notes are on the crystal's structure and ground state.", "Without a U, the gap in r²SCAN of a compound with moments on an open d shell can be several times too narrow."]}, "run_times": {"this_property": ["r²SCAN finite-difference Γ-point phonons with their ground state (48 atoms, 18 k-points, spin-polarised): 1.8 h on 16 vCPUs (Intel Xeon).", "r²SCAN single point with Berry-phase polarisation, 82 runs (48 atoms, spin-polarised): from 68 s to 5.6 min (both of those: 30 k-points) on 16 vCPUs, summing to 3.9 h.", "HSE06 single point (48 atoms, 6 k-points, spin-polarised): 2.7 min on 16 vCPUs (Intel Xeon).", "HSE06 DFPT permittivity and Born charges with their ground state (48 atoms, 6 k-points, spin-polarised): 97 min on 32 vCPUs (AMD EPYC).", "PBEsol+U single point, 3 runs (48 atoms, spin-polarised): from 21 s (12 k-points) to 74 s (48 k-points) on 16 vCPUs, summing to 2.5 min.", "PBEsol+U single point with band energies, 6 runs (48 atoms, spin-polarised): from 66 s (40 k-points, bands at 9 k-points) to 3.0 min (40 k-points, bands at 35 k-points) on 16 vCPUs, summing to 13 min.", "PBEsol+U DFPT permittivity and Born charges with their ground state (48 atoms, 6 k-points, spin-polarised): 30 min on 16 vCPUs (Intel Xeon).", "PBEsol+U DFPT permittivity and Born charges with their ground state (48 atoms, 30 k-points, further k-points of its own for the field's response, spin-polarised): 6.2 min on 16 vCPUs (Intel Xeon).", "PBEsol+U relaxation (48 atoms, 12 k-points, spin-polarised, 7 steps): 47 s on 16 vCPUs (AMD EPYC).", "PBEsol+U DFPT Γ-point phonons, permittivity and Born charges with their ground state (48 atoms, 30 k-points, further k-points of its own for the field's response, spin-polarised): 24 min on 16 vCPUs (AMD EPYC).", "PBEsol+U single point with Berry-phase polarisation, 9 runs (48 atoms, 48 k-points, spin-polarised): 47 s to 2.4 min each on 16 vCPUs, summing to 13 min.", "Together these used 167 vCPU-hours."]}}